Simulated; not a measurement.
{"formula": "LaAgZn", "space_group": "C2/m", "property": "optical response and colour of a metal", "method": {"name": "r²SCAN", "program": "dft", "known_error": "In our tests on 21 metals, its reflectance near 633 nm missed the measured one by 4 percentage points in the median, but by 19 to 28 in copper, TiN and AuAl₂, and in an earlier test by 38 in VN."}, "notes": ["The spectrum is that of independent particles, without local fields or spin–orbit coupling. The free electrons' damping isn't calculated, but taken as 0.1 eV. The transitions between bands are smeared by 0.1 eV, and their lifetimes, which would smooth peaks and dips, are left out.", "A reflectance is a flat surface's at normal incidence, and the colour is that of its mirror reflection in daylight. They and ε are means over polarisations. The film is free-standing and has that mean ε, and the sunlight is AM1.5G. The sphere is far smaller than the wavelength, and a value for a range is a mean over photon energy.", "r²SCAN puts the filled d bands of Ag too high, so any transitions from them begin too low, in a true metal by some tenths of an eV. r²SCAN misplaces the f levels of La, so the transitions from or to them are unreliable.", "The lowest plasmon is taken as the first energy at which ε₁ rises through zero with an ε₂ under 2, or under 5 if that zero is sharp. The strongest peak of energy loss can lie far higher. Over 8 eV ε₁ often grazes zero, so the plasmon can be many eV wide, and another zero could have counted. Its energy hasn't been tested against measurement."], "caution": "The crystal's structure or ground state is in some doubt; see the notes after the results.", "values": {"unscreened_plasma_energy_of_free_electrons_eV": 3.69, "least_unscreened_plasma_energy_over_polarisations_eV": 3.12, "polarisation_of_plasmon_and_onset": "in the direction in which the crystal conducts best", "lowest_plasmon_eV": 11.62, "interband_onset_eV": null, "reflectance_percent": {"450 nm": 52, "550 nm": 64, "633 nm": 67, "650 nm": 67}, "permittivity_at_633_nm": {"ε1": -11, "ε2": 14}, "interband_ε2": {"0.5 eV": 108, "0.75 eV": 61, "1 eV": 40, "1.25 eV": 31, "1.5 eV": 23, "2 eV": 13, "3 eV": 7.0, "5 eV": 5.2}, "plasmonic_quality_−ε1/ε2_at_633_nm": 0.79, "colour_CIELAB": {"L*": 84, "a*": 0, "b*": 10, "C*": 10}, "sunlight_absorbed_by_an_opaque_piece_percent": 33, "daylight_through_a_10_nm_film_percent": 35, "width_of_hyperbolic_range_eV": 0.0, "absorption_of_a_small_sphere_in_water_um2_per_um3": {"400 to 700 nm": 28, "700 to 1350 nm": 4.6}, "mean_interband_ε2_from_800_to_2500_nm": 47}, "structure": {"cell": {"a": 10.741, "b": 4.741, "c": 7.376, "beta": 131.88}, "sites": [["La", "4i", 0.0326, 0, 0.2863], ["Ag", "4i", 0.3262, 0, 0.28], ["Zn", "4i", 0.3391, 0, 0.8849]], "relaxed_in": "r²SCAN", "starting_structure": "a calculated one from the Alexandria database"}, "ground_state": {"method": "r²SCAN", "program": "dft", "energy_above_hull_meV_per_atom": 11, "magnetic_order": "none"}, "notes_on_the_results": {"notes": ["The free electrons' plasma energy is 3.69 eV (4.0 along b, 3.8 nearly perpendicular to the bc plane and 3.1 at 4° from c). The plasmon is given for light polarised in the direction in which the crystal conducts best. That polarisation's ε₁ first rises through zero at 3.67 eV, but with an ε₂ of 5.2 that is too damped to count as a plasmon. The lowest zero that is sharp, or has little loss, is the plasmon at 11.62 eV.", "Up to 8 eV, the mean ε₂ of the transitions between bands has a local peak of 6.4 at 5.6 eV. For light polarised in the direction in which the crystal conducts best, the ε₂ of the transitions between bands is already over 1 at 0.3 eV, the lowest energy that is looked at, so no onset is given. A clear window, in which it stays under 1 just above the plasmon, is looked for only where the plasmon lies under 5 eV.", "At 633 nm, depending on the polarisation, the reflectance runs from 64 to 70%, a contrast of 6 points.", "Between 0.5 and 5 eV, a small sphere of it in water absorbs with its most prominent peak at 4.52 eV, where its cross-section for each volume is 80 μm² per μm³ and ε is −2.3 + 4.2i for the polarisation that absorbs most. The sphere's plasmon needs ε₁ near −3.5 and a small ε₂.", "From 4.50 eV to 5.77 eV, ε₁ is negative for one polarisation and positive for another, and that is the widest of several such stretches. But to count as hyperbolic it has to be larger in size than ε₂ in both, and no such range is 0.05 eV wide. Within that stretch it comes nearest at 5.50 eV, where ε is −1.0 + 6.1i at 20° from c and 1.1 + 6.5i at 62° from a.", "The remaining notes are on the crystal's structure and ground state.", "The crystal lies 11 meV per atom above another structure of this formula, one built by analogy with a form of CeAgGa, in space group Imm2."]}, "run_times": {"this_property": ["r²SCAN single point with independent-particle optics (6 atoms, 486 k-points, 108 bands, k·p interpolation between the k-points): 2.6 min on 4 vCPUs (Intel Xeon)."]}}